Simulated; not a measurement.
{"formula": "Ho2FeGa8", "space_group": "P4/mmm", "property": "electron–phonon coupling and superconductivity", "method": {"name": "An attempt at harmonic phonons and their coupling to the electrons by linear response in r²SCAN, without spin–orbit coupling, and then at the isotropic Eliashberg equations, with an assumed μ* of 0.13, the conventional value (arXiv:cond-mat/9604124), which we take at the phonons' root mean square energy", "program": "our DFT code", "known_error": "In our tests on 39 superconductors it gave 0.3 to 5.5 times the measured transition temperature, and typically 1.3 times, on 20 its λ was typically 1.5 times the value inferred from experiment, and a few metals that hardly superconduct, or don't, got transitions of up to 12 K, but no crystal in those tests has 4f moments."}, "notes": ["The 4f moments of Ho, which would break the pairs and could remove any transition, are left out.", "The remaining notes are on the crystal's structure and ground state.", "Ho is calculated as trivalent, with its 4f electrons held in the core, so their moment and levels are left out. Its PAW file is pslibrary's, regenerated with an added f projector that was set by agreement with VASP.", "r²SCAN puts the magnetic metals Cr, Fe and Co too low in energy beside many of their compounds, so one that has been made can seem unstable, most of all where that element is among its competing phases.", "r²SCAN can give a metal moments that are too large, or that the real one lacks, and can choose the wrong order."], "caution": "Some of these results are doubtful; see the notes after them.", "structure": {"cell": {"a": 4.199, "c": 11.056}, "sites": [["Ho", "2g", 0, 0, 0.3079], ["Fe", "1a", 0, 0, 0], ["Ga", "2e", 0, 0.5, 0.5], ["Ga", "2h", 0.5, 0.5, 0.3063], ["Ga", "4i", 0, 0.5, 0.1179]], "relaxed_in": "r²SCAN", "starting_structure": "a calculated one from the Materials Project"}, "values": {"electron_phonon_coupling_lambda": null, "superconducting_temperature_without_4f_moments_K": null}, "ground_state": {"method": "r²SCAN", "program": "our DFT code", "energy_above_hull_meV_per_atom": 13, "magnetic_order_without_4f_moments": "antiferromagnetic"}, "notes_on_the_results": {"notes": ["No value is given. The ground state has moments, which a run in PBEsol didn't keep, and this calculation is of the crystal without them.", "The run's numbers follow all the same. They may be far off.", "Our DFT code relaxed the crystal again in r²SCAN, where its volume is 1.2% smaller. Linear response gave its harmonic phonons and their coupling to the electrons, on a mesh that stands for a supercell 11 Å wide. The electrons' smearing of 0.4 eV, with which the phonons were calculated, can hide a weak charge-density wave. For the sums over the Fermi surface, the phonons and their coupling were interpolated onto a much denser mesh.", "Coupling: λ = 0.34, with 0.28 states per eV per atom at r²SCAN's Fermi level. The density of states is averaged over much less than 0.1 eV, and a mean over that range differs from it. The phonons that couple have a logarithmic mean of 13.6 meV and a root mean square of 16.4 meV, so λ⟨ω²⟩ = 91 meV². That product goes inversely as the mass of the atoms that move, so it weighs light atoms most, and compares the strength of scattering only between crystals of like masses. The highest phonon is 35.3 meV.", "Phonons under 13.0 meV give half of λ. By wavevector, the 45% of the zone that couples most strongly gives half. The three lowest of the 33 branches give 17%. By the atoms that move, Ho gives 0.07, Fe gives 0.02 and Ga gives 0.25.", "Transition: the isotropic Eliashberg equations give none down to 0.1 K with an assumed repulsion of μ* = 0.13, and 0.20 K with 0.10.", "The coupling makes the electrons 1 + λ = 1.34 times as heavy, and with that their heat capacity over the temperature is γ = 9.78 mJ/(mol K²) per formula unit. The bands alone give a plasma energy of E = 4.5 eV and a Fermi speed of v = 0.69 × 10⁶ m/s, in the mean over directions. With no isotropic transition, no gap, penetration depth or coherence length is given.", "With an eighth of the points on the mesh for the Fermi surface, λ comes out within 1%. The full mesh's density of states is within 3% of the converged one. The phonons' own mesh wasn't refined. The phonons were calculated directly at none of the wavevectors that would double the primitive cell, so an instability there could be missed."]}, "run_times": {"this_property": ["Our DFT code, r²SCAN single point, 2 runs (11 atoms): 7 s (50 k-points) and 22 s (432 k-points) on 4 vCPUs (Intel Xeon).", "Our DFT code, r²SCAN relaxation (11 atoms, 196 k-points, 6 steps): 10 s on 16 vCPUs (Intel Xeon).", "Our DFT code, r²SCAN DFPT electron–phonon coupling with its ground state, Boltzmann resistivity and Eliashberg equations (11 atoms, 243 k-points, 9-point q-mesh, 4,608-point fine k- and q-mesh): 24 min on 60 vCPUs (Intel Xeon).", "Together these used 24 vCPU-hours."]}}